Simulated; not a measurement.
{"stack_from_the_bottom_up": "Cu(111) | RuAl(110), in a second orientation", "subject": "The electrical resistance and the adhesion of a clean, sharp join of two conductors, as at the floor of a via in a chip's wiring.", "series": ["Sharp joins of Cu and RuAl (what changes is their faces or their orientation, and with those the strains of the match)"], "method": {"structure": "Plane-wave PAW r²SCAN in our DFT code, at 0 K, with a smooth cutoff centred on 450 eV and no spin–orbit coupling. The slab has 110 atoms and 65 Å², with vacuum beyond it and a dipole correction. Its crystals share one plane lattice, at which each bulk was relaxed along the normal. Each lead's outer planes keep that bulk's spacing, and the upper ones move as one block. The rest was relaxed with 12 k-points in the plane and 0.2 eV of Gaussian smearing, without spin.", "search": "The learned potentials PET-MAD-XS and PET-MAD proposed forms, in 360 relaxations and short anneals. Those varied each crystal's translation and twin, and the number of each lead's atoms at its face (by whole formula units), which come from or go to its bulk. 2 of 2 independent searches ended within 0.01 J/m² of PET-MAD's lowest. r²SCAN relaxed 4 forms, and the lowest that kept both leads' crystals whole is given. The faces, their terminations and orientation, and the repeat were chosen, and not searched. The interfaces were kept sharp, so mixing and reaction weren't tried.", "resistance": "Landauer transmission at zero bias between two semi-infinite perfect crystals, from plane-wave PAW DFT in our DFT code, in r²SCAN, PBEsol and LDA, all on one structure. The junction's potential comes from a slab of 220 atoms, with about 15 Å or more of each crystal, k-points that span 38 Å or more, a Gaussian smearing of 0.1 eV and no search for lower electronic states. Each crystal's potential comes from a bulk run of its own. The plane waves fade out smoothly around 450 eV in r²SCAN, 360 eV in PBEsol and 450 eV in LDA. The conductance per area, G, is averaged over the electrons' energies at 300 K, with the atoms at rest, and is summed over 68 inequivalent k-points in r²SCAN, on a fixed mesh of 22×6. With G₁ and G₂ the perfect crystals' ballistic conductances, the specific resistance is 1/G − (1/G₁ + 1/G₂)/2, a formula that takes the arriving electrons' directions to be randomised. G is both spins' sum, as if they mixed freely in the crystals. 1 fΩ m² is 10⁻¹⁵ Ω m².", "adhesion": "The work of adhesion parts two materials. A bare lead is left with a perfect, pure face, for which any atoms come from or go to its bulk. Each half keeps the stack's plane lattice, and was shaken and relaxed by r²SCAN, with no search for reconstructions. The energies are single points with 28 k-points and 0.15 eV of smearing, extrapolated to none, each with a search for lower electronic states, which tries other magnetic orders in r²SCAN only. PBEsol and RPBE use r²SCAN's structures, scaled evenly to their own mean volume of the two leads."}, "checks_and_errors": {"resistance": "This method missed its lab check. On sharp joins of 27 pairs of elemental metals, the main method differed from the resistances measured in cold, mostly sputtered multilayers by a factor of 1.8 on average, with 16 too high, and several off by over threefold. A magnet counted by a quarter of the sum of its two spins' resistances. Without the 4 pairs that mix most in those samples the mean factor was 1.6. Where two pairs' measurements differ by over 75%, it ordered them rightly 83% of the time. Through a layer of h-BN it was many orders of magnitude under the one measurement, whose transferred sheet may not have been in clean contact. We found no usable measurement for a conducting liner, a residue or a compound's join. As a second code, SIESTA with TBtrans repeated 88 of our smaller junctions in PBEsol, on the same structures and by the same formula. Of those, 53 had a liner or residue, and 81 were drawn at random. It gave no result on 2 more. It hadn't finished 2 more. Our DFT code's whole resistance differed from SIESTA's by a median 1.9%, and by at most 17%.", "adhesion": "Works of adhesion missed our lab check, on 12 similar pairs, nearly all with Cu. Clean cells at 0 K differed from the measurements, most of which were made hot, by 99% of their size on average (10 too high).", "our_tests_of_these_stacks": "In 12 stacks, longer leads with refined k-points moved the resistance by under 4%, but by 9% through graphene. In eight, denser k-points moved the work by under 1%. Relaxing 4 Å more of each lead moved the work by up to 3%, and the resistance by up to 4% in six joins and by 5, 9 and 21% through three crystalline films. In 12 joins drawn at random, a search of twice the effort from another seed found a form over 0.01 J/m² lower once, by 0.02 J/m². Another orientation can change both values far more. ", "limits": "A real join is often rough, mixed or contaminated. A small repeat has no widely spaced misfit dislocations, and fixes the crystals' orientation and strain."}, "layers_in_r²SCAN": {"lower Cu": {"crystal": "fcc", "surface_cells": 12, "principal_strains_in_the_plane_percent": [-0.8, -1.8], "strain_along_the_normal_percent": 0.9}, "upper RuAl": {"crystal": "CsCl type", "surface_cells": 5, "principal_strains_in_the_plane_percent": [1.9, 0.9], "strain_along_the_normal_percent": -0.9, "least_angle_between_its_closest_rows_and_those_of_the_crystal_below_deg": 5}, "atoms_added_to_the_lower_and_the_upper_lead's_perfect_face": [0, 0]}, "resistance": {"by_method": {"r²SCAN": {"specific_resistance_fOhm_m2": 1.04, "conductance_per_fOhm_m2": 0.5386, "perfect_crystal's_ballistic_conductance_per_fOhm_m2": {"lower Cu": 1.12, "upper RuAl": 1.34}, "percent_of_channels_reflected": {"lower Cu": 51.8, "upper RuAl": 59.8}, "percent_that_must_reflect_for_want_of_a_channel_at_the_same_wavevector_of_this_cell": {"lower Cu": 17.0, "upper RuAl": 31.0}, "specific_resistance_by_spin_fOhm_m2": {"up": 2.12, "down": 2.02}, "change_in_the_resistance_on_every_other_k_point_percent": -2.6}, "PBEsol": {"specific_resistance_fOhm_m2": 0.98, "conductance_per_fOhm_m2": 0.5553, "perfect_crystal's_ballistic_conductance_per_fOhm_m2": {"lower Cu": 1.12, "upper RuAl": 1.34}, "percent_of_channels_reflected": {"lower Cu": 50.2, "upper RuAl": 58.6}, "percent_that_must_reflect_for_want_of_a_channel_at_the_same_wavevector_of_this_cell": {"lower Cu": 18.0, "upper RuAl": 32.0}, "specific_resistance_by_spin_fOhm_m2": {"up": 1.96, "down": 1.96}, "change_in_the_resistance_on_every_other_k_point_percent": -2.2}, "LDA": {"specific_resistance_fOhm_m2": 0.974, "conductance_per_fOhm_m2": 0.5573, "perfect_crystal's_ballistic_conductance_per_fOhm_m2": {"lower Cu": 1.12, "upper RuAl": 1.34}, "percent_of_channels_reflected": {"lower Cu": 50.1, "upper RuAl": 58.5}, "percent_that_must_reflect_for_want_of_a_channel_at_the_same_wavevector_of_this_cell": {"lower Cu": 18.0, "upper RuAl": 32.0}, "specific_resistance_by_spin_fOhm_m2": {"up": 1.95, "down": 1.95}, "change_in_the_resistance_on_every_other_k_point_percent": -2.8}}, "range_across_methods_as_percent_of_their_mean": 6.2, "what_it_adds_to_a_via_of_10_by_10_nm_in_r²SCAN_ohm": 10.4, "specific_resistance_if_the_join_scattered_every_electron_at_random_from_r²SCAN's_leads_fOhm_m2": 0.821, "spin": "r²SCAN's resistance is with spin, and with moments of up to 0.2 μB at or near the join. Without spin the same structure has 0.984 fΩ m² (5% less). PBEsol and LDA lost those moments, which may be an artefact of r²SCAN, so the value without spin is the one to compare across methods.", "r²SCAN_without_spin": {"specific_resistance_fOhm_m2": 0.984, "conductance_per_fOhm_m2": 0.5541, "perfect_crystal's_ballistic_conductance_per_fOhm_m2": {"lower Cu": 1.12, "upper RuAl": 1.34}, "percent_of_channels_reflected": {"lower Cu": 50.4, "upper RuAl": 58.6}, "percent_that_must_reflect_for_want_of_a_channel_at_the_same_wavevector_of_this_cell": {"lower Cu": 17.0, "upper RuAl": 31.0}, "change_in_the_resistance_on_every_other_k_point_percent": -2.9}}, "adhesion": {"lower Cu | upper RuAl": {"work_of_adhesion_J_m2": {"r²SCAN": 3.29, "PBEsol": 3.5, "RPBE": 2.57}, "work_functions_of_the_parted_faces_in_r²SCAN_eV": {"lower half": 4.91, "upper half": 4.74}}}, "other_low_forms": [{"r²SCAN_energy_over_the_given_form_J_m2": 0.013, "r²SCAN_specific_resistance_fOhm_m2": 1.07}], "bonds_and_charges_in_r²SCAN": {"lower Cu | upper RuAl": {"spacing_of_the_two_first_layers_A": 2.2, "their_ranges_of_heights_A": [0.11, 0.11], "pairs_of_the_two_materials": {"Cu-Al": {"shortest_A": 2.54, "within_3.04_A": {"per_nm2": 23.2, "mean_A": 2.69}}, "Cu-Ru": {"shortest_A": 2.54, "within_3.32_A": {"per_nm2": 27.8, "mean_A": 2.71}}}, "atoms_at_the_interface": {"lower Cu": {"Cu": {"atoms": 12, "mean_bader_charge_e": -0.11, "mean_hirshfeld_moment_muB": 0.01}}, "upper RuAl": {"Ru": {"atoms": 5, "mean_bader_charge_e": -1.64, "mean_hirshfeld_moment_muB": 0.19}, "Al": {"atoms": 5, "mean_bader_charge_e": 1.97, "mean_hirshfeld_moment_muB": 0.0}}}}, "the leads' deeper relaxed planes": {"lower Cu": {"Cu": {"atoms": 24, "mean_bader_charge_e": 0.0, "mean_hirshfeld_moment_muB": 0.0}}, "upper RuAl": {"Ru": {"atoms": 10, "mean_bader_charge_e": -2.12, "mean_hirshfeld_moment_muB": 0.04}, "Al": {"atoms": 10, "mean_bader_charge_e": 2.1, "mean_hirshfeld_moment_muB": 0.0}}}, "net_bader_charge_e_per_nm2": {"lower Cu": -2.1, "upper RuAl": 2.1}}, "notes": ["In PBEsol and LDA: some or all of the moments that the run started with faded.", "The largest moment between the leads is 0.2 μB in r²SCAN, 0.0 μB in PBEsol and 0.0 μB in LDA.", "r²SCAN found moments of up to 0.5 μB in the stack and 0.5 μB in the upper half, counting the slab's far faces. The other methods' single points lost them, so those moments may be an artefact of r²SCAN."], "structure": {"about": "The relaxed slab. Its first 24 atoms and its next 20 are perfect crystal, which the lower and the upper lead continue.", "cell_A": [[4.2989, 0.0, 0.0], [0.0, 15.0427, 0.0], [0.0, 0.0, 32.0]], "atoms_A": [["Cu", 2.817, 5.014, 8.584], ["Cu", 0.667, 6.268, 8.584], ["Cu", 2.817, 7.521, 8.584], ["Cu", 0.667, 8.775, 8.584], ["Cu", 2.817, 10.028, 8.584], ["Cu", 0.667, 11.282, 8.584], ["Cu", 2.817, 12.536, 8.584], ["Cu", 0.667, 13.789, 8.584], ["Cu", 2.817, 0.0, 8.584], ["Cu", 0.667, 1.254, 8.584], ["Cu", 2.817, 2.507, 8.584], ["Cu", 0.667, 3.761, 8.584], ["Cu", 3.521, 6.268, 6.5], ["Cu", 1.372, 7.521, 6.5], ["Cu", 3.521, 8.775, 6.5], ["Cu", 1.372, 10.028, 6.5], ["Cu", 3.521, 11.282, 6.5], ["Cu", 1.372, 12.536, 6.5], ["Cu", 3.521, 13.789, 6.5], ["Cu", 1.372, 0.0, 6.5], ["Cu", 3.521, 1.254, 6.5], ["Cu", 1.372, 2.507, 6.5], ["Cu", 3.521, 3.761, 6.5], ["Cu", 1.372, 5.014, 6.5], ["Ru", 3.957, 12.3, 23.279], ["Ru", 3.957, 0.266, 23.279], ["Ru", 3.957, 3.274, 23.279], ["Ru", 3.957, 6.283, 23.279], ["Ru", 3.957, 9.291, 23.279], ["Al", 1.807, 13.804, 23.279], ["Al", 1.807, 1.77, 23.279], ["Al", 1.807, 4.779, 23.279], ["Al", 1.807, 7.787, 23.279], ["Al", 1.807, 10.796, 23.279], ["Ru", 1.807, 12.3, 25.37], ["Ru", 1.807, 0.266, 25.37], ["Ru", 1.807, 3.274, 25.37], ["Ru", 1.807, 6.283, 25.37], ["Ru", 1.807, 9.291, 25.37], ["Al", 3.957, 13.804, 25.37], ["Al", 3.957, 1.77, 25.37], ["Al", 3.957, 4.779, 25.37], ["Al", 3.957, 7.787, 25.37], ["Al", 3.957, 10.796, 25.37], ["Cu", 0.803, 1.27, 14.844], ["Cu", 2.87, 2.458, 14.805], ["Cu", 0.59, 3.762, 14.808], ["Cu", 2.688, 4.981, 14.884], ["Cu", 0.507, 6.261, 14.843], ["Cu", 2.699, 7.544, 14.878], ["Cu", 0.608, 8.756, 14.803], ["Cu", 2.895, 10.057, 14.798], ["Cu", 0.827, 11.246, 14.855], ["Cu", 3.075, 12.535, 14.825], ["Cu", 0.939, 13.781, 14.908], ["Cu", 3.062, 15.019, 14.82], ["Cu", 1.402, 2.517, 12.736], ["Cu", 3.518, 3.765, 12.736], ["Cu", 1.352, 5.015, 12.746], ["Cu", 3.489, 6.256, 12.762], ["Cu", 1.355, 7.495, 12.744], ["Cu", 3.526, 8.748, 12.733], ["Cu", 1.411, 9.997, 12.738], ["Cu", 3.606, 11.265, 12.726], ["Cu", 1.47, 12.518, 12.778], ["Cu", 3.637, 13.778, 12.732], ["Cu", 1.465, -0.003, 12.773], ["Cu", 3.596, 1.25, 12.725], ["Cu", 2.099, 3.764, 10.656], ["Cu", 4.245, 5.013, 10.659], ["Cu", 2.096, 6.261, 10.66], ["Cu", 4.247, 7.511, 10.658], ["Cu", 2.102, 8.761, 10.657], ["Cu", 4.262, 10.017, 10.651], ["Cu", 2.119, 11.274, 10.67], ["Cu", 4.282, 12.53, 10.656], ["Cu", 2.128, 13.785, 10.679], ["Cu", 4.279, -0.002, 10.656], ["Cu", 2.115, 1.254, 10.668], ["Cu", 4.258, 2.509, 10.651], ["Ru", 1.776, 12.306, 17.003], ["Ru", 1.779, 0.267, 16.998], ["Ru", 1.828, 3.281, 16.976], ["Ru", 1.855, 6.282, 17.0], ["Ru", 1.824, 9.288, 16.973], ["Al", 3.923, 13.806, 17.086], ["Al", 3.95, 1.774, 17.079], ["Al", 3.993, 4.784, 17.083], ["Al", 3.991, 7.784, 17.083], ["Al", 3.946, 10.797, 17.08], ["Ru", 3.933, 12.3, 19.123], ["Ru", 3.935, 0.269, 19.122], ["Ru", 3.97, 3.276, 19.118], ["Ru", 3.989, 6.284, 19.124], ["Ru", 3.967, 9.292, 19.118], ["Al", 1.783, 13.807, 19.108], ["Al", 1.803, 1.777, 19.101], ["Al", 1.832, 4.776, 19.105], ["Al", 1.83, 7.793, 19.102], ["Al", 1.8, 10.79, 19.099], ["Ru", 1.799, 12.299, 21.193], ["Ru", 1.8, 0.269, 21.194], ["Ru", 1.812, 3.275, 21.194], ["Ru", 1.82, 6.284, 21.193], ["Ru", 1.811, 9.293, 21.193], ["Al", 3.949, 13.806, 21.207], ["Al", 3.956, 1.773, 21.206], ["Al", 3.965, 4.778, 21.207], ["Al", 3.965, 7.79, 21.207], ["Al", 3.955, 10.795, 21.206]]}, "run_times": ["r²SCAN relaxation of a bulk crystal, in our DFT code (1 atoms): 5 s on 8 vCPUs (AMD EPYC).", "r²SCAN relaxation of a bulk crystal, in our DFT code (2 atoms): 8 s on 16 vCPUs (AMD EPYC).", "r²SCAN relaxation of the bulk crystals on their common plane lattice, in our DFT code (1 atoms): 645 s on 16 vCPUs (Intel Xeon).", "search for the stack's forms with the learned potentials PET-MAD-XS and PET-MAD, 2 runs (110 atoms): 307 to 424 s each on 16 vCPUs (AMD EPYC, Intel Xeon).", "r²SCAN relaxation of the stack, in our DFT code, 4 runs (108 to 110 atoms): 122 to 851 s each on 16 vCPUs (AMD EPYC, Intel Xeon).", "r²SCAN single point of a strained bulk crystal, in our DFT code (1 atoms): 62 s on 16 vCPUs (Intel Xeon).", "r²SCAN single point, in our DFT code, 2 runs (110 atoms): 82 to 92 s each on one H100.", "r²SCAN relaxation of one of the parted halves, in our DFT code, 3 runs (50 to 60 atoms): 38 to 86 s each on 16 vCPUs (AMD EPYC).", "r²SCAN single point, in our DFT code, 3 runs (50 to 60 atoms): 394 to 595 s each on 16 vCPUs (AMD EPYC).", "PBEsol relaxation of a bulk crystal, in our DFT code (1 atoms): 5 s on 8 vCPUs (AMD EPYC).", "PBEsol relaxation of a bulk crystal, in our DFT code (2 atoms): 9 s on 16 vCPUs (AMD EPYC).", "PBEsol single point, in our DFT code, 2 runs (50 to 60 atoms): 94 to 217 s each on 16 vCPUs (AMD EPYC).", "RPBE relaxation of a bulk crystal, in our DFT code (1 atoms): 5 s on 8 vCPUs (AMD EPYC).", "RPBE relaxation of a bulk crystal, in our DFT code (2 atoms): 11 s on 16 vCPUs (AMD EPYC).", "RPBE single point, in our DFT code, 2 runs (50 to 60 atoms): 166 to 521 s each on 16 vCPUs (AMD EPYC, Intel Xeon).", "PBEsol single point, in our DFT code (110 atoms): 21 s on one H100.", "RPBE single point, in our DFT code (110 atoms): 27 s on one H100.", "r²SCAN transmission in our DFT code, 3 runs (220 atoms): 92 to 216 s each on one H100.", "PBEsol transmission in our DFT code (220 atoms): 158 s on one H100.", "LDA transmission in our DFT code (220 atoms): 179 s on one H100."]}